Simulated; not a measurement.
{"formula": "Co5Pd", "space_group": "C2/m", "property": "Bader charges", "method": {"name": "r²SCAN, with Bader's analysis of the density", "program": "our DFT code", "known_error": "In our tests on over 100 crystals, our DFT code's and VASP's mean charges of an element differed by 0.01 e in the median, and by about 0.3 e at most, in perchlorates, where our DFT code's match a calculation with all the electrons."}, "notes": ["Sites are numbered by element in the order of the structure's list, and are given only where an element's atoms differ by 0.05 e or more.", "A Bader charge is not an oxidation state: in a salt it's usually smaller, and in an alloy it also counts how the atoms share the space.", "Our own script averages the atoms' charges, and gives any maximum of the density on a bond between two like atoms of a non-metal or metalloid to those atoms.", "Electrons between the atoms, as in an electride, count as an atom's unless the density has a maximum there.", "The remaining notes are on the crystal's structure and ground state.", "r²SCAN puts the magnetic metals Cr, Fe and Co too low in energy beside many of their compounds, so one that has been made can seem unstable, most of all where that element is among its competing phases.", "r²SCAN can give a metal moments that are too large, or that the real one lacks, and can choose the wrong order."], "structure": {"cell": {"a": 8.41, "b": 2.547, "c": 7.155, "beta": 114.87}, "sites": [["Co", "2a", 0, 0, 0], ["Co", "4i", 0.3307, 0, 0.1548], ["Co", "4i", 0.3356, 0, 0.6825], ["Pd", "2c", 0, 0, 0.5]], "relaxed_in": "r²SCAN", "starting_structure": "a calculated one from the Alexandria database"}, "values": {"mean_charges_e": {"Co": 0.09, "Pd": -0.47}, "charges_of_unlike_sites_e": {"Co1": 0.0, "Co2": 0.08, "Co3": 0.15}, "mean_basin_volumes_Å3": {"Co": 11.0, "Pd": 14.8}}, "ground_state": {"method": "r²SCAN", "program": "our DFT code", "energy_above_hull_meV_per_atom": 68, "magnetic_order": "ferromagnetic"}, "run_times": {"this_property": ["Our DFT code, r²SCAN single point with Bader charges (6 atoms, 1,458 k-points, spin-polarised): 60 s on 16 vCPUs (AMD EPYC)."]}}